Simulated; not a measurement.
{"formula": "MgZnO2", "space_group": "R-3m", "property": "point defect", "of": {"defect": "Zn vacancy"}, "method": {"name": "HSE06 supercell at one k-point, with the atoms held where r²SCAN left them after a search in PBEsol, and corrected for its size", "program": "VASP 6.6.1, with our DFT code for the band gap and the permittivities, and pydefect 0.10.1 for the correction", "known_error": "This sort of defect wasn't checked systematically, but donors' levels deeper than 0.1 eV were 0.3 eV from measured ones on average, and anion vacancies' 0.5 eV; it binds localised holes less deeply than our study in r²SCAN, by up to 2 eV in the widest gaps."}, "notes": ["Charges from +2 to −2 were calculated, in a supercell of 80 atoms whose images lie 9.9 Å apart. There, at one mean-value k-point, away from Γ, VASP relaxed 24 defect structures with PBEsol, and then, with r²SCAN, the best at each charge that the defect held. A relaxation stops, often at its first step in the second functional, once it is predicted to gain under 4 meV more in the first or 8 meV in the second, and that gain is counted. One that runs out of steps may have up to 50 meV left. The size correction (after Kumagai and Oba) uses a static permittivity of 14.0 to 16.5 by axis.", "At a charge of 0 or above, the vacancy's holes can bond the anions around it in many ways. So further starting structures brought those anions together, or moved one towards the empty site. The most promising new structures, if any, were also relaxed in r²SCAN, and count where it finds them clearly lower. A still lower one isn't ruled out.", "Only the nearest neighbours are listed, so longer bonds may be left out.", "The remaining notes are on the crystal's structure and ground state.", "The gap in r²SCAN is typically 20 to 30% too narrow, by our tests."], "caution": "Some of these results are doubtful; see the notes after them.", "structure": {"cell": {"a": 3.001, "c": 14.626}, "sites": [["Mg", "3a", 0, 0, 0], ["Zn", "3b", 0, 0, 0.5], ["O", "6c", 0, 0, 0.2523]], "relaxed_in": "r²SCAN", "starting_structure": "a calculated one from the Alexandria database"}, "values": {"host_band_gap_eV": 4.47, "stable_charges": null, "transition_levels": [{"charges": "+2/-1", "above_valence_band_eV": null, "below_conduction_band_eV": null}, {"charges": "-1/-2", "above_valence_band_eV": null, "below_conduction_band_eV": null}]}, "ground_state": {"method": "r²SCAN", "program": "our DFT code", "energy_above_hull_meV_per_atom": 50, "magnetic_order": "none"}, "notes_on_the_results": {"notes": ["VASP then ran HSE06 on five of the defect's structures and on the perfect cell, with the atoms held. Those are the states that were stable in r²SCAN or might become so, and the hybrid hasn't tested any other charge. The valence-band top is the perfect cell's highest level, moved by r²SCAN's step from its k-point to the true top, and the gap of 4.5 eV is HSE06's by our DFT code.", "As the Fermi level rises through the gap, the defect's charge seems to go from +2 to −1, then −2. (+2/−1) isn't settled: at a charge of −1, the study in r²SCAN, with self-interaction taken out, traps its hole, and the hybrid binds it less than that study does, and by under 0.6 eV if at all, on a structure from that study. The charge of +2 may not be stable at all, since the state at a charge of −1 may lie lower. (−1/−2) isn't settled: at a charge of −1, the study in r²SCAN, with self-interaction taken out, traps its hole, and the hybrid binds it less than that study does, and by under 0.6 eV if at all, on a structure from that study. Whatever that state's energy, the charges 0 and −2 cross 0.35 eV above the valence-band top and 4.12 eV below the conduction-band bottom.", "Counting from the valence-band top, the study from r²SCAN's energies, in the same gap, has (+2/−1) unsettled at 0.32 eV; (−1/−2) at 1.05 eV. That study's energy at a charge of −1 isn't plain r²SCAN's, whose self-interaction tends to spread a carrier. The trapped hole's energy is taken from its orbital, as calculated in the same structure without that carrier. Not all of that study's levels are settled.", "At a charge of −2, its 6 nearest O (at first 2.14 Å away) move about 0.1 Å outwards. At a charge of +2, one O atom nearby moves 1.8 Å, into the empty site, and then has 2 O at 1.49 Å.", "At a charge of +1, HSE06 leaves a force of 1.8 eV/Å, net of any in the perfect cell, on an atom of a localised state that misses being stable by 0.29 eV, so that state might gain up to some tenths of an eV by relaxing. With self-interaction taken out, the study in r²SCAN traps a hole 1.05 eV from the valence-band top, at a charge of −1. Methods can differ by half an eV or more on such a carrier, even on one structure.", "These further numbers aren't settled. A state at a charge of −1 isn't counted, since a carrier is bound less than in r²SCAN with its self-interaction taken out. If it is counted, then by HSE06's own states, at +2, +1, 0, −1 and −2, (+2/−1) lies 0.48 eV above the valence-band top, and (−1/−2) lies 0.59 eV above the valence-band top.", "The study in r²SCAN has these doubts, which the hybrid hasn't tested. With the Fermi level at the valence-band top, Mg on Zn's site and a distant vacancy of Mg together cost 1.1 eV less, so there this vacancy may turn into such a pair.", "HSE06 often makes so wide a gap too narrow, by a few tenths of an eV or, in the widest, by over 2 eV, so levels may lie further from one edge or both than is given, and one just inside the true gap may be missed."]}, "run_times": {"this_property": ["Our DFT code, r²SCAN single point (4 atoms, 256 k-points): 5 s on 4 vCPUs (AMD EPYC).", "Our DFT code, HSE06 single point with band energies (4 atoms, 196 k-points, bands at 2 k-points): 9 s on 16 vCPUs (AMD EPYC).", "Our DFT code, r²SCAN single point with band energies (4 atoms, 500 k-points, bands at 4 k-points): 3 s on 4 vCPUs (AMD EPYC).", "Our DFT code, r²SCAN DFPT Γ-point phonons, permittivity and Born charges with their ground state (4 atoms, 256 k-points, further k-points of its own for the field's response): 10 s on 4 vCPUs (AMD EPYC).", "pydefect, finite-size charge corrections, 27 runs: 2 to 4 s each on 4 vCPUs (Intel Xeon), summing to 57 s.", "Its runs, timed or not, include those on the perfect crystal, and the semilocal search for the defect's structures."]}}